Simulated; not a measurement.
{"formula": "LaV3O9", "space_group": "P2_1/m", "property": "pair of antisites", "of": {"defect": "La and V on each other's sites", "ends_as": "another defect, in which an exchanged atom lies far from the site that it was given", "charge": 0}, "method": {"name": "r²SCAN supercell, relaxed in a fixed cell", "program": "dft", "known_error": "It wasn't checked against measurement; in seven tests a larger cell changed it by up to 0.34 eV, and may change it by more where the two atoms aren't neighbours or leave their sites."}, "notes": ["Two nearby atoms of unlike elements, from among La and V, were exchanged in a supercell of 104 atoms that repeats every 11.3 Å, and all atoms were relaxed in the fixed cell.", "Only the neutral defect was calculated, though in a crystal with a gap a charged one may cost less.", "An element's sites are numbered in the order in which the structure lists them.", "The remaining notes are on the crystal's structure and ground state.", "In our tests on thirteen oxides of pentavalent V, the gap in r²SCAN was from 13% narrower than the measured one to 30% wider, and more often wider."], "caution": "Some of these results are doubtful; see the notes after them.", "values": {"energy_to_exchange_two_nearby_atoms_eV": 3.3}, "structure": {"cell": {"a": 4.974, "b": 9.489, "c": 7.44, "beta": 100.25}, "sites": [["La", "2e", 0.0784, 0.25, 0.0009], ["V", "2e", 0.7358, 0.25, 0.3487], ["V", "4f", 0.4441, 0.5725, 0.3011], ["O", "2e", 0.0654, 0.25, 0.3532], ["O", "2e", 0.6141, 0.25, 0.125], ["O", "2e", 0.7165, 0.25, 0.723], ["O", "4f", 0.2227, 0.0089, 0.1442], ["O", "4f", 0.2817, 0.1096, 0.7815], ["O", "4f", 0.3883, 0.5926, 0.5598]], "relaxed_in": "r²SCAN", "starting_structure": "a calculated one from the Materials Project"}, "ground_state": {"method": "r²SCAN", "program": "dft", "energy_above_hull_meV_per_atom": 14, "magnetic_order": "none"}, "notes_on_the_results": {"notes": ["The cheapest pair is La–V2 (3.93 Å), whose exchange takes 3.30 eV.", "The exchanged V ends 1.5 Å and the exchanged La ends 1.4 Å from the site that it was given, so the energy is that of what the swap turns into, and not of a plain pair of antisites. The distances that shorten by 0.4 Å or more, to under 3.6 Å, are 1 O–V from 2.46 to 1.58 Å, 1 O–V from 2.46 to 1.73 Å, 1 O–V from 2.57 to 1.75 Å, 1 O–V from 2.98 to 1.80 Å, 1 La–O from 2.98 to 2.50 Å, 1 La–O from 4.01 to 2.51 Å and 21 more, which may include new bonds. Besides, 1 V, 1 La and 1 O move by 1.4 to 2.5 Å.", "The crystal's gap in r²SCAN is 2.93 eV, and the swap leaves 4.0 empty states in it, about 2.3 eV above the valence band. Further empty levels lie down to about 0.2 eV under the conduction band, and its filled levels lie up to about 0.3 eV above the valence band.", "A learned potential (PET-OMat) finds the crystal itself ready to distort, which may be its own error, so DFT started from the undistorted crystal. Other minima weren't looked for, and one may be lower. Also relaxed: La–V1 (3.34 Å), 0.52 eV higher; La–V2 (4.03 Å), 0.89 eV higher; La–V1 (3.79 Å), 2.14 eV higher; La–V2 (3.54 Å), 2.29 eV higher."]}, "run_times": {"this_property": ["The learned potential PET-OMat, relaxations of a supercell with an antisite pair (104 atoms, 5 defect positions): 2.0 min on 16 vCPUs (Intel Xeon).", "r²SCAN relaxation in a fixed cell, 6 runs (104 atoms, 4 k-points): from 59 s (7 steps) to 2.8 min (24 steps) on 16 vCPUs (AMD EPYC), summing to 11 min.", "r²SCAN single point, 11 runs (104 atoms): from 37 s (4 k-points, spin-polarised) to 48 s (12 k-points) on 16 vCPUs, summing to 7.5 min.", "r²SCAN single point, 2 runs (26 atoms): 12 s (16 k-points) and 18 s (48 k-points) on 4 vCPUs (AMD EPYC).", "Together these used 5.5 vCPU-hours.", "Its runs, timed or not, include those on the perfect crystal."]}}